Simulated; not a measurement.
{"step": "CH3C(CH2)CH3* → CH3C(CH2)CH2* + H*", "face": "η₂-CuAl(001)", "about": "Part of a network of reactions for the thermal atomic layer deposition of CuAl on itself. The slab was cut from the crystal at rev-vdW-DF2's lattice (a = 12.064, b = 4.085, c = 6.914 Å), and is 11.3 Å thick, with its lowest 70% of atoms held and Al and Cu outermost. That cell is monoclinic, with β = 124.9°. In rev-vdW-DF2 it had the lowest surface energy of 43 endings of 6 low-index faces that aren't polar, each in its smallest cell, at chemical potentials midway between those of the film's equilibria with its two neighbouring solids. In rev-vdW-DF2's tests of this slab with Cl, CO and an adatom, a finer k-mesh than the energies' moved an energy of adsorption by up to 0.02 eV (1.6%), a wider cell (where the site was the same) by 0.01 eV (1.1%), and more held layers by 0.05 eV (3.6%), where the percentages are of those energies' mean size. The film is taken to be this form of the crystal, though it may grow in another, or be amorphous.", "method": "Plane-wave PAW DFT in our DFT code. rev-vdW-DF2 made the structures and vibrations, from starts that learned potentials proposed, and r²SCAN+rVV10, optB88-vdW and RPBE are single points on those structures. optB88-vdW is close kin to rev-vdW-DF2, so their agreement shows little, and RPBE has no dispersion, so it binds large fragments too weakly. A star marks what is adsorbed. Each fragment is alone in its cell on a clean face, where a film that grows is crowded and rough. Energies are electronic, with no zero-point energy unless they say so. The slab is Al60Cu55, with its lowest 80 atoms held, in a cell of 1.23 nm² by 30 Å, with a dipole correction. Its k-mesh is 2×2 shifted for structures and 3×3 shifted for energies, which are extrapolated from a Gaussian smearing of 0.2 eV. Each energy had a search for lower electronic states. rev-vdW-DF2's also tested for a magnet, and the other methods have spin only where it found one. Wavenumbers are with the slab held still, so by the reduced mass the stretch of a bond to one of its atoms is too low, by up to about half where that atom is much the lighter. Reactants and products are each at their lowest found, and apart, from runs that aren't among those timed here. Free molecules and solids were relaxed in rev-vdW-DF2 too, in cells and meshes of their own, and each method has one cutoff for them and the slab. Atoms count as bonded within 1.22 times the sum of their covalent radii plus 0.1 Å, and hollows of different stacking aren't told apart.", "search": "The learned potential PET-MAD began 18 scans and 40 guesses with the bonds half made, and refined the lowest, which it also tried at 24 other places. Another learned potential climbed from 32 copies of the lowest tops. DFT tried 4 of the lowest paths, and a lower one may exist. Moves between sites and conformers are taken to be faster than the step. One calculator jumped between all these structures, which is the likely cause of any warning on its trajectory's energy.", "known_errors": ["Against 15 barriers of small molecules on Ru, Rh, Ir and NiAl, derived from measurements (three are those of functionals that match molecular beams, one of them RPBE), the mean absolute error was 0.41 eV (46% of the mean size) in rev-vdW-DF2, 0.50 (55%) in r²SCAN+rVV10, 0.35 (39%) in optB88-vdW and 0.16 (18%) in RPBE. On average rev-vdW-DF2 put the 7 from the gas 0.56 eV (77%) too low, the 5 splittings on the surface 0.29 eV (31%) too low and the 3 recombinations 0.28 eV (22%) too high. In rev-vdW-DF2, 29 differences between them of over 0.2 eV (0.87 on average) were 58% off, and 86% had the right sign. So rev-vdW-DF2 missed our pass mark (0.2 eV and 25%, with differences under 50% off and 85% right in sign). RPBE met it. Trends between faces are barely tested. No measured case had a halogen, a precursor or a large ligand, or was on Mo or a silicide.", "A random 162 steps were searched again on PET-MAD alone, about three times as hard and from another seed. In rev-vdW-DF2 its top was over 0.1 eV lower (about 14% of a typical barrier) in 24, and that much higher in 11. Only 10 of the lower ones were converged saddles that lead to the products, and those were at most 0.5 eV lower.", "As a test of the program alone, VASP made r²SCAN+rVV10 single points on the same structures for 1099 steps of smaller fragments without spin. Its barriers differed from our DFT code's by a mean 0.004 eV (0.6% of their mean size), and by at most 0.03."], "outcome": "The top is a saddle that was converged on DFT's forces, with a negative curvature along its mode. DFT relaxations from its two sides gave the structures before and after it. Those could stop at 0.05 eV/Å, so either may be a shelf and no true minimum.", "top_above_the_reactants_eV": {"rev-vdW-DF2": 1.24, "r²SCAN+rVV10": 1.27, "optB88-vdW": 1.26, "RPBE": 1.13, "range": "0.14 eV, 11% of their mean size (0.03 eV without RPBE)"}, "top_above_the_free_molecule_eV": {"rev-vdW-DF2": 0.11, "r²SCAN+rVV10": 0.17, "optB88-vdW": 0.01, "RPBE": 0.91, "range": "0.90 eV, 300% of their mean size (0.16 eV without RPBE)", "signs": "too near zero to tell"}, "reaction_energy_eV": {"rev-vdW-DF2": -0.03, "r²SCAN+rVV10": -0.13, "optB88-vdW": -0.06, "RPBE": -0.03, "range": "0.10 eV, of values near zero (0.10 eV without RPBE)", "signs": "too near zero to tell"}, "rates": {"about": "By transition-state theory, at kT/h over the highest in free energy of the top and the two sides, with no tunnelling, diffusion or count of equivalent paths. Where two fragments meet, a constant is per site, and is to be multiplied by both coverages. The adsorbate's atoms vibrate harmonically on a rigid slab, with imaginary modes and those under 50 cm⁻¹ raised to that, which understates the entropy of what is loosely bound.", "°C": [200, 300, 400], "forward": {"rev-vdW-DF2_zero_point_change_to_the_top_eV": -0.17, "rev-vdW-DF2_prefactor_over_the_top_at_300_°C_per_s": "3.2e+13", "log10_rate_constant_per_s": {"rev-vdW-DF2": [2.0, 4.1, 5.6], "r²SCAN+rVV10": [1.7, 3.9, 5.4], "optB88-vdW": [1.8, 3.9, 5.4], "RPBE": [3.2, 5.1, 6.4], "range": [1.5, 1.2, 1.0], "range_without_RPBE": [0.3, 0.2, 0.2]}}, "backward": {"rev-vdW-DF2_zero_point_change_to_the_top_eV": -0.06, "rev-vdW-DF2_prefactor_over_the_top_at_300_°C_per_s": "1.6e+13", "log10_rate_constant_per_s": {"rev-vdW-DF2": [0.3, 2.6, 4.2], "r²SCAN+rVV10": [-1.0, 1.5, 3.3], "optB88-vdW": [-0.2, 2.2, 3.9], "RPBE": [1.5, 3.6, 5.0], "range": [2.5, 2.1, 1.7], "range_without_RPBE": [1.3, 1.1, 0.9]}}, "from_the_gas": {"about": "Of an ideal gas that is trapped at every collision, and then either leaves or takes this step, on 15 sites a nm².", "collisions_per_site_and_s_at_10_Pa": [11000.0, 9800.0, 9000.0], "log10_chance_per_collision": {"rev-vdW-DF2": [-3.9, -3.9, -3.8], "r²SCAN+rVV10": [-4.6, -4.4, -4.3], "optB88-vdW": [-2.8, -3.0, -3.0], "RPBE": [-12.5, -10.9, -9.8], "range": [9.7, 7.9, 6.8], "range_without_RPBE": [1.8, 1.4, 1.3]}}}, "in_rev-vdW-DF2": {"apart": {"CH3C(CH2)CH3*": "C to 1 Al (×2)", "CH3C(CH2)CH2*": "C to 1 Al (×2)", "H*": "H to 1 Al"}, "along_the_path": {"before": {"eV_against_the_top_on_the_structures_mesh": -0.69, "parting_C5–H7_Å": 1.11, "bonded": "C to 1 Al"}, "top": {"eV_against_the_top_on_the_structures_mesh": 0.0, "parting_C5–H7_Å": 1.64, "bonded": "C to 1 Al; H to 1 Al"}, "after": {"eV_against_the_top_on_the_structures_mesh": -1.1, "parting_C5–H7_Å": 3.19, "bonded": "C to 1 Al (×2); H to 1 Al"}}, "at_the_top": {"bonds_to_the_slab_Å": {"C1–Al(s)": [2.1], "H7–Al(s)": [1.75]}, "own_bonds_Å": {"C1–C4": 1.45, "C4–C5": 1.38, "C4–C9": 1.5}, "bader_charge_e": -0.95, "bader_charges_e": {"C1": -0.54, "C4": 0.01, "C5": -0.06, "C9": 0.01}, "work_function_eV": {"clean": 4.09, "with_it": 3.93}, "largest_move_of_a_slab_atom_Å": 0.31, "wavenumbers_cm-1": "753i 63 69 111 115 167 264 383 404 433 487 572 643 684 834 883 934 977 991 1006 1056 1147 1290 1342 1368 1403 1415 1441 1530 2793 2934 2969 3003 3018 3027 3107", "structure_Å": "C1 0.00 0.00 2.26; H2 0.59 -0.83 2.67; H3 0.62 0.90 2.16; C4 -1.25 0.22 2.97; C5 -1.87 1.46 3.03; H6 -2.71 1.60 3.70; H7 -2.88 1.48 1.74; H8 -1.31 2.36 2.76; C9 -2.01 -0.98 3.41; H10 -2.54 -1.41 2.53; H11 -1.36 -1.78 3.80; H12 -2.78 -0.74 4.16; Al(s) -0.22 -0.64 0.27; Al(s) -3.70 1.38 0.20"}}, "notes": ["No barrier was sought between the gas and its adsorbed state."], "run_times": ["a search for a fragment's poses with the learned potential PET-MAD (127 atoms): 774 s on 16 vCPUs (AMD EPYC).", "a search for a step's saddles with the learned potential PET-MAD (127 atoms): 1,816 s on 16 vCPUs (AMD EPYC).", "rev-vdW-DF2 search for a saddle and its ends in our DFT code, with the learned potential PET-MAD choosing the steps, 2 runs (127 atoms): 698 to 1,330 s each on 16 vCPUs (AMD EPYC).", "rev-vdW-DF2 relaxation of a slab in our DFT code (115 atoms): 109 s on 16 vCPUs (Intel Xeon).", "rev-vdW-DF2 single point on a slab in our DFT code, with a search for lower electronic states, 3 runs (115 to 127 atoms): 36 to 1,552 s each on 16 vCPUs (AMD EPYC, Intel Xeon).", "r²SCAN+rVV10 single point on a slab in our DFT code, with a search for lower electronic states, 2 runs (115 to 127 atoms): 228 to 257 s each on 16 vCPUs (AMD EPYC).", "optB88-vdW single point on a slab in our DFT code, with a search for lower electronic states, 2 runs (115 to 127 atoms): 82 to 135 s each on 16 vCPUs (AMD EPYC, Intel Xeon).", "RPBE single point on a slab in our DFT code, with a search for lower electronic states, 2 runs (115 to 127 atoms): 85 to 239 s each on 16 vCPUs (AMD EPYC, Intel Xeon).", "searches for saddles and their ends with a learned potential, and not DFT (127 atoms): 18 s on one shared H100.", "rev-vdW-DF2 force constants of an adsorbate by finite differences in our DFT code, 2 runs (127 atoms): 723 to 1,013 s each on 16 vCPUs (AMD EPYC)."]}